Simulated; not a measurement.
{"formula": "Ba4GeBi", "space_group": "C2/c", "property": "band gap", "method": {"name": "HSE06, without phonons or spin–orbit coupling", "program": "dft", "known_error": "In our tests HSE06 closed several narrow gaps, of up to 0.3 eV, and an optical one of 0.75 eV. A zero can also be false where the real crystal has a lower symmetry."}, "caution": "The crystal's structure or ground state is in some doubt; see the notes after the results.", "values": {"band_gap_eV": 0.0}, "structure": {"cell": {"a": 10.776, "b": 15.216, "c": 7.972, "beta": 123.26}, "sites": [["Ba", "8f", 0.1134, 0.1708, 0.0835], ["Ba", "8f", 0.212, 0.4399, 0.2851], ["Ge", "4e", 0, 0.999, 0.25], ["Bi", "4e", 0, 0.6356, 0.25]], "relaxed_in": "r²SCAN", "starting_structure": "a calculated one from the Alexandria database"}, "ground_state": {"method": "r²SCAN", "program": "dft", "energy_above_hull_meV_per_atom": 70, "band_gap_eV": 0.0, "band_gap_with_spin_orbit_eV": 0.0, "magnetic_order": "ferromagnetic"}, "notes_on_the_results": {"notes": ["Neither spin has a gap at the Fermi level in HSE06.", "The remaining notes are on the crystal's structure and ground state.", "DFT often gives a metal weak moments that the real one lacks, so this one's may not be real."]}, "run_times": {"this_property": ["HSE06 single point with band energies (12 atoms, 36 k-points, bands at 10 k-points, spin-polarised): 56 s on 32 vCPUs (AMD EPYC)."]}}